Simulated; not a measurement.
{"formula": "CsMn4S8", "space_group": "R-3m", "property": "Bader charges", "method": {"name": "r²SCAN+rVV10, with Bader's analysis of the density", "program": "our DFT code", "known_error": "In our tests on over 100 crystals, our DFT code's and VASP's mean charges of an element differed by 0.01 e in the median, and by about 0.3 e at most, in perchlorates, where our DFT code's match a calculation with all the electrons."}, "notes": ["Sites are numbered by element in the order of the structure's list, and are given only where an element's atoms differ by 0.05 e or more.", "A Bader charge is not an oxidation state: in a salt it's usually smaller, and in an alloy it also counts how the atoms share the space.", "Our own script averages the atoms' charges, and gives any maximum of the density on a bond between two like atoms of a non-metal or metalloid to those atoms.", "Electrons between the atoms, as in an electride, count as an atom's unless the density has a maximum there.", "The remaining notes are on the crystal's structure and ground state.", "Without a U, r²SCAN+rVV10 can turn an insulating sulfide or selenide with moments into a metal, as r²SCAN did GaV₄S₈ in our tests, though most such metals had no gap in HSE06 either.", "r²SCAN+rVV10 can give a metal moments that are too large, or that the real one lacks, and can choose the wrong order."], "caution": "The crystal's structure or ground state is in some doubt; see the notes after the results.", "structure": {"cell": {"a": 6.755, "c": 25.547}, "sites": [["Cs", "3a", 0, 0, 0], ["Mn", "3b", 0, 0, 0.5], ["Mn", "9d", 0.5, 0, 0.5], ["S", "6c", 0, 0, 0.218], ["S", "18h", 0.1694, 0.8306, 0.5514]], "relaxed_in": "r²SCAN+rVV10", "starting_structure": "a calculated one from the Alexandria database"}, "values": {"mean_charges_e": {"Cs": 0.87, "Mn": 1.34, "S": -0.78}, "charges_of_unlike_sites_e": {"S1": -0.74, "S2": -0.79}, "mean_basin_volumes_Å3": {"Cs": 38.8, "Mn": 9.0, "S": 26.2}}, "ground_state": {"method": "r²SCAN+rVV10", "program": "our DFT code", "energy_above_hull_meV_per_atom": 0, "magnetic_order": "ferrimagnetic", "kind_of_order_is_decided_in_this_method": false}, "notes_on_the_results": {"notes": ["The basins leave out 16% of the cell, where the density is under 0.001 electrons per bohr³.", "The remaining notes are on the crystal's structure and ground state.", "The magnetic order is undecided, since the lowest states are too close to rank with confidence."]}, "run_times": {"this_property": ["Our DFT code, r²SCAN+rVV10 single point with Bader charges (13 atoms, 392 k-points, spin-polarised): 61 s on 16 vCPUs (Intel Xeon)."]}}